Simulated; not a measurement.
{"formula": "Rb2WI2Cl4", "space_group": "I4/mmm", "property": "a calculation that gave no result", "of": {"calculation": "magnetocrystalline anisotropy", "settings": {"functional": "r2SCAN", "self-consistent": false}}, "method": {"name": "magnetocrystalline anisotropy, for the crystal as relaxed in r²SCAN+U+rVV10 (U = 3 eV on W)", "program": "dft"}, "notes": ["The remaining notes are on the crystal's structure and ground state.", "The magnetic orders were compared without spin–orbit coupling, which is strong on W, and can change which is lowest.", "r²SCAN+U+rVV10 can choose the wrong magnetic order, or give one to a crystal that really has none."], "caution": "The crystal's structure or ground state is in some doubt; see the notes after the results.", "structure": {"cell": {"a": 7.385, "c": 10.744}, "sites": [["Rb", "4d", 0, 0.5, 0.25], ["W", "2a", 0, 0, 0], ["I", "4e", 0, 0, 0.2604], ["Cl", "8h", 0.2282, 0.2282, 0]], "relaxed_in": "r²SCAN+U+rVV10 (U = 3 eV on W)", "starting_structure": "a calculated one from the Alexandria database"}, "ground_state": {"method": "r²SCAN+U+rVV10", "program": "dft", "energy_above_hull_meV_per_atom": 17, "magnetic_order": "antiferromagnetic"}, "notes_on_the_results": {"notes": ["The anisotropy is not settled, since the spins' response to spin–orbit coupling could not be solved in second variation. Self-consistent runs, which don't need that response, weren't made.", "The remaining notes are on the crystal's structure and ground state.", "The gap in r²SCAN+U+rVV10 may be too narrow, but a U on Mo or W can also open a gap in a crystal that is really a metal."]}, "run_times": {"this_calculation": ["r²SCAN single point with force-theorem magnetic anisotropy, stopped by an error (18 atoms, 3×3×3 k-mesh, spin-polarised): 34 s on 16 vCPUs (Intel Xeon).", "r²SCAN single point, 2 runs (18 atoms, spin-polarised): 49 s (32 k-points) and 59 s (3×3×3 k-mesh) on 4 vCPUs (Intel Xeon).", "pymatgen, Ewald sums of magnetic dipoles: 1 s on 4 vCPUs (Intel Xeon).", "Together these used 16 vCPU-minutes."]}}